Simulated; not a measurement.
{"formula": "Co2N", "space_group": "Pbcn", "property": "magnetic ground state among collinear orders", "method": {"name": "r²SCAN", "program": "dft", "known_error": "On metals of V to Ni other than oxides and halides in our tests, it told rightly whether a magnet has a net moment or is an antiferromagnet in 82 of 96, made strong magnets' net moments 14% too large on average, and gave moments to 13 of 22 that have no magnetic order. Its competing phases and elements may have used any of our builds. Put on one zero, their energies agreed within 0.13 meV per atom in nine of ten, but about one magnetic run in fifty ended in another state."}, "notes": ["The moments are spins alone, and a site's is that within a sphere whose radius is about 0.4 of its atom's shortest bond.", "Plain r²SCAN's moments in the antiferromagnetic metals that we tested were about right where the measured ones are large, but 1 to 2 μB too high where those are about 2 μB or less. Plain r²SCAN also gives moments, small or large, to many metals that have no magnetic order.", "r²SCAN puts the magnetic metals Cr, Fe and Co too low in energy beside many of their compounds, so this crystal's energy above the hull may be too high."], "caution": "Some of these results are doubtful; see the notes after them.", "values": {"magnetic_order": "antiferromagnetic", "kind_of_order_is_decided_in_this_method": true, "net_moment_μB_per_formula_unit": 0.0, "site_moments_μB": {"Co": [1.11, -1.11]}, "list_of_orders": [{"order": "the ground state's order (spins opposed in none of the Co–Co pairs at 2.55 Å, none at 2.62 Å, all at 2.64 Å, none at 2.67 Å, all at 2.71 Å, all of the bridged Co–Co pairs at 3.78 Å and all of the Co–Co pairs at 3.83 Å)", "energy_meV_per_magnetic_atom": -35}, {"order": "spins opposed in all of the Co–Co pairs at 2.55 Å, all at 2.62 Å, none at 2.64 Å, half at 2.67 Å, none at 2.71 Å, none of the bridged Co–Co pairs at 3.78 Å and none of the Co–Co pairs at 3.83 Å (0.8 μB on Co)", "energy_meV_per_magnetic_atom": -27}, {"order": "spins opposed in all of the Co–Co pairs at 2.55 Å, all at 2.62 Å, all at 2.64 Å, half at 2.67 Å, all at 2.71 Å, all of the bridged Co–Co pairs at 3.78 Å and all of the Co–Co pairs at 3.83 Å (0.9 μB on Co)", "energy_meV_per_magnetic_atom": -16.6}, {"order": "parallel spins (0.5 μB on Co)", "energy_meV_per_magnetic_atom": 0}]}, "structure": {"cell": {"a": 4.224, "b": 5.346, "c": 4.86}, "sites": [["Co", "8d", 0.2449, 0.1173, 0.0815], ["N", "4c", 0, 0.8589, 0.25]], "relaxed_in": "r²SCAN", "starting_structure": "a guess, made by putting other elements into another crystal's structure, and relaxing or resizing it with learned potentials"}, "ground_state": {"method": "r²SCAN", "program": "dft", "energy_above_hull_meV_per_atom": 204}, "notes_on_the_results": {"notes": ["By their coarse meshes of k-points, the list's energies can be several meV off.", "Another structure of this formula, a measured one (COD 1528414) in space group Pnnm, lies 7 meV per atom below the crystal.", "Spins are parallel out to 2.62 Å, and opposed in all of the Co–Co pairs at 2.64 Å and in none at 2.67 Å. The spins form alternating (120) layers, 1.1 Å apart. The pairs that N bridges at over 140° are Co–N–Co at 3.78 Å (177°) and 3.83 Å (172°), all opposed.", "This is the lowest state found from 43 collinear starts. The list's distances and energies, per Co, are from rougher runs with fewer k-points, on one structure close to the final one. With the two compared states relaxed and with the full k-points, this state lies 26 meV per Co below parallel spins. The list leaves out further states, from −11.3 up."]}}